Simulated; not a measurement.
{"formula": "AuSnTe", "space_group": "Pmn2_1", "property": "band gap", "method": {"name": "HSE06, without phonons or spin–orbit coupling, but for the values that name the coupling", "program": "dft", "known_error": "In our tests HSE06 closed several narrow gaps, of up to 0.3 eV, and an optical one of 0.75 eV. A zero can also be false where the real crystal has a lower symmetry."}, "notes": ["The calculation keeps the crystal's symmetry, so it could miss a gap that needs orbitals or charges to order, or atoms to pair."], "structure": {"cell": {"a": 4.274, "b": 5.536, "c": 6.801}, "sites": [["Au", "2a", 0, 0.2325, 0], ["Sn", "2a", 0, 0.0382, 0.3698], ["Te", "2a", 0, 0.459, 0.6284]], "relaxed_in": "r²SCAN+rVV10", "starting_structure": "a calculated one from the Alexandria database"}, "values": {"band_gap_eV": 0.0, "band_gap_with_spin_orbit_eV": 0.0}, "ground_state": {"method": "r²SCAN+rVV10", "program": "dft", "energy_above_hull_meV_per_atom": 30, "band_gap_eV": 0.0, "band_gap_with_spin_orbit_eV": 0.0, "magnetic_order": "none"}, "notes_on_the_results": {"notes": ["When HSE06 is made self-consistent with spin–orbit coupling, there is still no gap.", "The remaining notes are on the crystal's structure and ground state.", "The crystal lies 30 meV per atom above another structure of this formula, one built by analogy with a form of PtSnTe, in space group P2_13."]}, "run_times": {"this_property": ["HSE06 single point with band energies (6 atoms, 108 k-points, bands at 10 k-points): 28 s on 16 vCPUs (Intel Xeon).", "r²SCAN+SOC single point with band energies (6 atoms, 160 k-points, with a search for the band edges over many further k-points): 13 s on 16 vCPUs (AMD EPYC).", "HSE06+SOC single point with band energies (6 atoms, 108 k-points, bands at 4 k-points): 2.2 min on 16 vCPUs (AMD EPYC).", "r²SCAN single point, 2 runs (6 atoms): 11 s (60 k-points) and 37 s (560 k-points) on 4 vCPUs (Intel Xeon).", "r²SCAN single point with band energies (6 atoms, 280 k-points, bands at 246 k-points): 10 s on 16 vCPUs (Intel Xeon).", "Together these used 53 vCPU-minutes."]}}